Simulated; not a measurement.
{"formula": "Y2Mn4Zn3C3", "space_group": "C2/c", "property": "relaxed structure and formation energy", "method": {"name": "r²SCAN", "program": "dft", "known_error": "On magnetic metals in our tests, it missed measured formation enthalpies by 0.08 eV per atom and volumes by 2% on average. Its competing phases and elements may have used any of our builds. Put on one zero, their energies agreed within 0.13 meV per atom in nine of ten, but about one magnetic run in fifty ended in another state."}, "notes": ["A learned potential took the relaxation's first steps, and DFT finished it. No distortion of lower symmetry was looked for, except any that an order of spins or orbitals brings, so the crystal may be unstable against one.", "The hull is built from a list of measured and predicted phases of these elements, in the same method. Most of those were relaxed by a learned potential and then loosely by DFT, which in a few left the potential's cell as it was.", "In our tests the cohesive energies of 22 transition metals missed by 0.4 eV per atom on average, and a compound carries its elements' errors in proportion.", "The states at the Fermi level are averaged over about 0.1 eV.", "A label such as Mn1 counts that element's sites, in the structure's order.", "Our list of phases has no other structure of this formula, so none was compared.", "r²SCAN can give a metal moments that are too large, or that the real one lacks, and can choose the wrong order."], "values": {"formation_energy_eV_per_atom": -0.276, "energy_above_hull_meV_per_atom": 17, "cohesive_energy_eV_per_atom": 4.31, "band_gap_eV": 0.0, "states_at_fermi_level_per_eV_per_atom": 0.37, "unenhanced_sommerfeld_coefficient_mJ_per_K2_per_mol_of_atoms": 0.86, "density_g_per_cm3": 6.35, "volume_Å3_per_atom": 13.71, "magnetic_order": "antiferromagnetic", "kind_of_order_is_decided_in_this_method": true, "net_moment_μB_per_formula_unit": 0.0, "dimensions_of_bonding": 3, "is_polar": false, "nearest_neighbours_Å": {"Mn–C": 1.96, "Y–C": 2.41, "Zn–Zn": 2.68}, "neighbours": {"Y": "3 C (1 at 2.41 and 2 at 2.44 Å), 8 Mn at 3.09 to 3.19 Å, 6 Zn at 3.18 to 3.25 Å and 2 Y at 3.49 and 3.50 Å", "Mn1 and Mn2": "3 C at 1.96 to 2.08 Å, 5 Mn at 2.65 to 3.17 Å, 3 Zn at 2.75 to 2.81 Å and 4 Y at 3.09 to 3.19 Å", "Zn1 and Zn2": "4 Zn at 2.68 to 2.70 Å, 4 Mn at 2.75 to 2.81 Å and 4 Y at 3.18 to 3.25 Å", "C1 and C2": "4 Mn at 1.96 to 2.08 Å and 2 Y at 2.41 to 2.44 Å [CMn₄Y₂ octahedron, angles 83 to 103°]"}, "lowest_mixture_of_other_formulas": [{"formula": "Y11Mn12C18", "space_group": "I-43m", "share_of_atoms": 0.408, "formation_energy_eV_per_atom": -0.371, "structure_is_by_analogy": true}, {"formula": "Y6Zn23C", "space_group": "Fm-3m", "share_of_atoms": 0.286, "formation_energy_eV_per_atom": -0.391, "structure_is_by_analogy": true}, {"formula": "Mn3ZnC", "space_group": "Pm-3m", "share_of_atoms": 0.155, "formation_energy_eV_per_atom": -0.117, "structure_is_from": "the Materials Project"}, {"formula": "Mn4C", "space_group": "Pm-3m", "share_of_atoms": 0.151, "formation_energy_eV_per_atom": -0.076, "structure_is_from": "our own calculations"}], "energy_above_that_mixture_meV_per_atom": 17}, "structure": {"cell": {"a": 9.343, "b": 5.366, "c": 13.442, "beta": 102.39}, "sites": [["Y", "8f", 0.0413, 0.0778, 0.8833], ["Mn", "8f", 0.1111, 0.4108, 0.0755], ["Mn", "8f", 0.2276, 0.425, 0.4244], ["Zn", "4e", 0, 0.4274, 0.25], ["Zn", "8f", 0.2478, 0.1677, 0.251], ["C", "4c", 0.25, 0.25, 0], ["C", "8f", 0.0914, 0.2751, 0.4998]], "relaxed_in": "r²SCAN", "before_relaxation": {"source": "a calculated one from the Open Quantum Materials Database", "space_group": "C2/c", "cell": {"a": 9.149, "b": 5.287, "c": 13.432, "beta": 103.22}, "sites": [["Y", "8f", 0.0383, 0.0792, 0.8793], ["Mn", "8f", 0.1053, 0.4004, 0.0675], ["Mn", "8f", 0.2364, 0.4238, 0.4327], ["Zn", "4e", 0, 0.4217, 0.25], ["Zn", "8f", 0.249, 0.1638, 0.2503], ["C", "4c", 0.25, 0.25, 0], ["C", "8f", 0.0914, 0.2748, 0.4998]]}}, "notes_on_the_results": {"notes": ["Through its 3 C, Y shares edges with 1 Y and 2 Mn, and corners with 1 Y (Y–C–Y 180°) and 8 Mn. Through its 3 C, each Mn shares edges with 1 Y and 2 Mn, and corners with 4 Y and 5 Mn (Mn–C–Mn 97 to 180°). That count leaves out Zn.", "The formation energy is relative to hcp Y (ferromagnetic in r²SCAN, unlike the real metal; the moments lower that metal by about 40 meV per Y atom), antiferromagnetic δ-Mn (lower in r²SCAN than its usual form), hcp Zn and graphite."]}, "run_times": {"relaxation_and_ground_state": ["The learned potential PET-OMat, first guess at the structure, which DFT may not use (24 atoms): 11 s on 4 vCPUs (AMD EPYC).", "r²SCAN single point, 67 runs: from 7 s (24 atoms, 36 k-points, spin-polarised) to 4.6 min (24 atoms, 300 k-points, spin-polarised) on 16 vCPUs, summing to 61 min.", "r²SCAN relaxation, 7 runs (24 atoms): from 30 s (120 k-points, 7 steps) to 3.6 min (120 k-points, spin-polarised, 8 steps) on 16 vCPUs, summing to 14 min.", "r²SCAN single point with band energies (24 atoms, 288 k-points, bands at 215 k-points, spin-polarised): 2.5 min on 16 vCPUs (Intel Xeon).", "Together these used 21 vCPU-hours."]}}